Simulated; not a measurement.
{"material": "amorphous Si₈₆N₁₄ at 2.393 g/cm³", "family": "covalent amorphous films", "design": {"base": "Si", "second": "N", "second_percent": 14, "third": null, "third_percent": 0, "fourth": null, "fourth_percent": 0, "packing": 98}, "nominal_atomic_percent": {"N": 14.0, "Si": 86.0}, "method": "One cell of this glass, which learned potentials quenched from the melt and DFT then relaxed. One cell's values scatter about the glass's. Springs hindered gas molecules from forming while it was hot, and where there is Si they also hinder any O from bonding to C or H. The density is an input. So fast a quench leaves far more dangling bonds than a real film has, and the composition may really crystallise or unmix. VASP then calculated the cells in r²SCAN+rVV10 at one k-point, without spin. A cell counts as relaxed if no force is over 0.15 eV/Å. A learned potential proposes how the ions follow a strain or a field, and directions in which it slides are pinned. That can leave one cell's modulus a fifth too high. The moduli are Voigt's averages, an upper bound. Neighbours are counted within 0.4 Å of the sum of their covalent radii but not across four-membered rings, and their means are over the atoms other than hydrogen. The mean bond length averages each kind of bond's median, and leaves out bonds to hydrogen. The formation energy is from the elements' crystals and molecules, whose runs had their own cutoff and k-meshes, with no correction. The electrons' responses are plain r²SCAN's. The spectrum is of independent electrons on a finer mesh, with the empty bands raised by HSE06's shift. The index is at 633 nm, from ε∞ in a finite field, with that spectrum's dispersion. A defect's absorption can pull a cell's index below √ε∞.", "check_against_measurements": {"summary": "Against measurements on deposited films, at their measured densities, this method's mean error, and its root-mean-square error in a change, were: Young's modulus 15% high and 31% (9 cases, and 4 with no value); index 31% high and 76% (10 cases, and 7 with no value); dielectric constant κ 4% low and 23% (13 cases, and 1 with no value). Over amorphous materials of all sorts, they were 1% high and 2% for 50 bond lengths, and 1% high and 13% for 53 coordination numbers. The index did no better than predicting no change. No formation energy or thermal conductivity was compared.", "properties": {"Young's modulus": {"bar": "missed, with an error in a change of 31%, against a bar of 22% and 143% for predicting no change", "least_change_taken_as_resolved": "37%"}, "dielectric constant κ": {"bar": "missed, with an error in a change of 23%, against a bar of 15% and 40% for predicting no change", "least_change_taken_as_resolved": "27%"}, "mean bond length": {"bar": "missed, with an error in a change of 2.7% among films, against a bar of 2% and 22% for predicting no change", "least_change_taken_as_resolved": "4%"}, "mean coordination number": {"bar": "missed, with an error in a change of 13% (15% among films), against a bar of 10% and 69% for predicting no change", "least_change_taken_as_resolved": "17%"}}, "failed": {"refractive index": "an error in a change of 76%, against a bar of 3.5% and 18% for predicting no change"}}, "doubts": ["Its gap in r²SCAN is under 0.25 eV on the spectrum's finer mesh, and defect levels often inflate such a cell's ε∞, which here is 14.8."], "atoms_in_the_cell": {"N": 14, "Si": 86}, "density_g_per_cm3": 2.393, "youngs_modulus_gpa": 130.975, "mean_coordination": 3.82, "mean_bond_length_angstrom": 2.231, "formation_energy_ev_per_atom": 0.005, "pressure_gpa": -0.993, "static_dielectric_constant": 16.853, "refractive_index": 4.028, "bulk_modulus_gpa": 84.102, "shear_modulus_gpa": 52.793, "electronic_dielectric_constant": 14.751, "hse06_gap_between_levels_at_gamma_ev": 0.592, "failures": [], "structure_from_the_learned_potential": {"cubic_cell_side_angstrom": 12.192, "positions_angstrom": {"N": [[1.977, 0.022, 10.293], [3.382, 2.052, 8.871], [6.742, 11.857, 0.851], [6.045, 7.171, 3.781], [1.102, 10.706, 8.004], [2.923, 0.125, 6.577], [1.355, 9.368, 10.486], [0.373, 3.559, 6.216], [0.228, 0.537, 5.945], [10.386, 1.917, 7.085], [1.267, 6.518, 9.866], [8.604, 8.135, 4.607], [6.55, 9.467, 2.239], [0.837, 1.329, 8.138]], "Si": [[1.158, 5.812, 3.468], [7.227, 2.715, 6.651], [1.817, 1.606, 9.493], [3.66, 5.927, 7.828], [7.867, 0.977, 1.083], [2.995, 8.381, 1.272], [7.372, 0.392, 6.759], [10.278, 8.236, 4.096], [1.152, 9.22, 0.072], [4.253, 2.867, 10.17], [4.932, 2.87, 1.59], [0.162, 5.791, 1.126], [5.578, 8.815, 3.512], [1.032, 11.298, 1.181], [4.975, 2.035, 3.771], [2.126, 3.62, 1.526], [3.314, 2.204, 0.055], [7.469, 8.51, 9.333], [5.135, 11.882, 3.978], [3.191, 11.327, 5.117], [10.212, 4.116, 4.304], [4.265, 8.198, 7.301], [11.954, 5.205, 6.762], [0.624, 8.078, 9.489], [9.767, 10.294, 7.067], [11.436, 7.958, 0.468], [9.564, 0.438, 7.587], [4.953, 5.08, 6.05], [1.635, 3.675, 4.937], [7.277, 5.929, 6.651], [5.421, 9.034, 10.593], [11.427, 9.63, 5.61], [8.341, 4.76, 1.122], [3.904, 3.035, 5.632], [8.161, 4.722, 3.418], [10.653, 8.071, 10.431], [2.752, 7.67, 3.634], [11.233, 2.726, 2.724], [8.224, 0.903, 3.425], [7.802, 8.965, 1.097], [2.811, 9.001, 5.638], [4.22, 9.994, 8.825], [1.357, 5.351, 8.545], [10.453, 0.596, 3.182], [9.47, 3.217, 6.372], [4.02, 4.924, 2.062], [6.964, 0.03, 9.986], [4.161, 10.238, 0.255], [9.441, 9.788, 9.369], [10.654, 4.156, 0.896], [10.083, 9.269, 1.836], [12.078, 1.99, 6.843], [1.649, 11.976, 3.361], [3.99, 1.312, 7.38], [4.583, 6.204, 3.99], [3.546, 6.318, 0.277], [1.308, 2.193, 3.155], [6.455, 2.23, 10.451], [9.093, 4.533, 9.624], [5.612, 11.868, 8.133], [8.721, 6.75, 10.337], [1.302, 12.183, 7.154], [11.917, 11.743, 4.636], [6.955, 2.997, 0.414], [7.253, 11.441, 4.764], [6.953, 10.677, 11.737], [7.542, 6.769, 0.162], [6.621, 8.123, 7.191], [1.55, 5.558, 11.365], [9.278, 12.067, 9.827], [5.439, 6.71, 11.217], [11.389, 6.159, 4.625], [0.948, 9.127, 7.196], [9.88, 0.873, 11.839], [6.992, 3.81, 8.798], [7.999, 9.388, 5.709], [5.67, 10.976, 1.875], [7.58, 6.71, 4.475], [9.669, 5.217, 7.502], [2.635, 12.173, 11.929], [7.103, 2.815, 4.303], [0.804, 3.604, 10.226], [5.069, 5.051, 9.527], [2.007, 10.656, 9.507], [10.676, 3.16, 10.975], [10.884, 11.574, 1.255]]}}, "structure_relaxed_by_dft": {"cubic_cell_side_angstrom": 12.192, "positions_angstrom": {"N": [[1.968, 0.038, 10.278], [3.392, 2.055, 8.876], [6.797, 11.843, 0.845], [6.066, 7.167, 3.785], [1.114, 10.721, 8.002], [2.936, 0.139, 6.575], [1.339, 9.381, 10.481], [0.338, 3.584, 6.201], [0.231, 0.543, 5.941], [10.383, 1.906, 7.095], [1.303, 6.536, 9.841], [8.614, 8.106, 4.646], [6.569, 9.457, 2.232], [0.861, 1.361, 8.119]], "Si": [[1.21, 5.839, 3.455], [7.194, 2.681, 6.64], [1.816, 1.626, 9.495], [3.669, 5.948, 7.842], [7.878, 1.006, 1.1], [3.01, 8.385, 1.25], [7.387, 0.366, 6.797], [10.279, 8.224, 4.086], [1.151, 9.222, 0.087], [4.242, 2.865, 10.195], [4.914, 2.917, 1.574], [0.181, 5.741, 1.134], [5.582, 8.795, 3.491], [1.036, 11.312, 1.168], [4.95, 2.045, 3.738], [1.985, 3.65, 1.443], [3.273, 2.229, 0.058], [7.494, 8.475, 9.34], [5.129, 11.886, 3.968], [3.201, 11.342, 5.117], [10.228, 4.086, 4.303], [4.252, 8.232, 7.311], [11.925, 5.246, 6.761], [0.616, 8.084, 9.491], [9.772, 10.282, 7.055], [11.448, 7.93, 0.5], [9.599, 0.41, 7.595], [4.93, 5.103, 6.046], [1.599, 3.698, 4.9], [7.233, 5.915, 6.643], [5.449, 9.044, 10.617], [11.426, 9.622, 5.6], [8.361, 4.756, 1.114], [3.899, 3.046, 5.611], [8.186, 4.704, 3.415], [10.666, 8.037, 10.454], [2.777, 7.715, 3.629], [11.207, 2.687, 2.718], [8.211, 0.906, 3.452], [7.839, 8.948, 1.099], [2.819, 9.028, 5.638], [4.228, 10.018, 8.854], [1.371, 5.356, 8.526], [10.427, 0.567, 3.194], [9.441, 3.187, 6.354], [3.907, 4.919, 2.104], [6.988, 0.047, 10.01], [4.166, 10.269, 0.262], [9.46, 9.768, 9.386], [10.659, 4.131, 0.895], [10.1, 9.272, 1.832], [12.077, 1.998, 6.834], [1.641, 11.989, 3.355], [3.995, 1.334, 7.379], [4.59, 6.213, 3.972], [3.542, 6.313, 0.287], [1.286, 2.194, 3.117], [6.433, 2.222, 10.509], [9.092, 4.493, 9.609], [5.606, 11.894, 8.159], [8.743, 6.705, 10.354], [1.312, 0.009, 7.152], [11.916, 11.74, 4.636], [6.953, 3.022, 0.44], [7.234, 11.429, 4.785], [7.028, 10.657, 11.735], [7.555, 6.759, 0.182], [6.605, 8.116, 7.203], [1.532, 5.58, 11.368], [9.282, 12.05, 9.829], [5.447, 6.698, 11.225], [11.413, 6.147, 4.589], [0.948, 9.142, 7.189], [9.864, 0.86, 11.845], [6.987, 3.758, 8.804], [7.997, 9.379, 5.722], [5.699, 10.981, 1.875], [7.593, 6.682, 4.473], [9.617, 5.187, 7.478], [2.635, 0.009, 11.918], [7.064, 2.821, 4.291], [0.818, 3.616, 10.234], [5.079, 5.048, 9.532], [2.009, 10.67, 9.51], [10.695, 3.16, 10.962], [10.894, 11.57, 1.254]]}}, "run_times": ["melt and quenches on learned NEPs in LAMMPS, and an anneal on PET-MAD-S 1.6, 6 runs (100 atoms): 3,147 to 4,572 s each on 4 vCPUs (AMD EPYC).", "r²SCAN+rVV10 relaxation in VASP, 6 runs (100 atoms): 517 to 1,412 s each on 16 vCPUs (AMD EPYC, Intel Xeon).", "r²SCAN response to a field in VASP, 3 runs (100 atoms): 2,027 to 2,761 s each on 16 vCPUs (AMD EPYC, Intel Xeon).", "r²SCAN+rVV10 force constants in VASP, 2 runs (100 atoms): 625 to 673 s each on 16 vCPUs (AMD EPYC).", "r²SCAN+rVV10 elastic constants in VASP, 5 runs (100 atoms): 1,142 to 1,935 s each on 16 vCPUs (AMD EPYC, Intel Xeon).", "HSE06 levels in VASP, 4 runs (100 atoms): 109 to 137 s each on 16 vCPUs (AMD EPYC).", "r²SCAN optical spectrum in VASP, 4 runs (100 atoms): 468 to 673 s each on 16 vCPUs (AMD EPYC, Intel Xeon).", "r²SCAN response to a field in VASP, with no result: 60 s on 16 vCPUs (Intel Xeon).", "r²SCAN+rVV10 force constants in VASP, with no result: 515 s on 16 vCPUs (AMD EPYC).", "r²SCAN+rVV10 elastic constants in VASP, with no result: 335 s on 16 vCPUs (AMD EPYC)."]}